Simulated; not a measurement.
{"material": "AgSbO₃/Ca₀.₅Pb₀.₅Sn₀.₅Ti₀.₅O₃ on BiAl₀.₇₅Sc₀.₂₅O₃(001)", "family": "junctions of perovskite oxides", "design": {"substrate": "BiAl0.75Sc0.25O3", "face": "001", "first": "AgSbO3", "second": "Ca0.5Pb0.5Sn0.5Ti0.5O3"}, "junction": "AgSbO₃/Ca₀.₅Pb₀.₅Sn₀.₅Ti₀.₅O₃ on BiAl₀.₇₅Sc₀.₂₅O₃(001)", "structure": "perovskite", "substrate": "BiAl₀.₇₅Sc₀.₂₅O₃", "face": "(001)", "method": {"program": "dft", "version": "0.2.0 for most permittivities and relaxations of superlattices", "settings": "PAW at 520 eV. Each layer is relaxed in r²SCAN as a strained bulk crystal. Its band edges are those of a dielectric-dependent hybrid, which is PBE0 with its share of exact exchange set once to the inverse of the layer's electronic permittivity in r²SCAN. r²SCAN adds the shifts from a finer k-mesh and from spin–orbit coupling. The potentials at the atoms of an r²SCAN superlattice line up the two layers, whose middles are held while the interfaces relax, and the barriers are the mean of its two interfaces'."}, "check_against_measurements": {"summary": "The barrier for holes was compared with five measured junctions (Schafranek et al., 2011; Treske et al., 2015; Baniecki et al., 2017; Kim et al., 2019; Hoffmann et al., 2026), which are too few for a verdict. Two of the five are photoemission values that their authors think 0.3 and 0.4 eV too small, and two more junctions were left out since laboratories disagree. Its mean error was 0.58 eV in a value, more than the measured values' mean size of 0.34 eV, and 0.43 eV in a change between two junctions, which beats predicting no change (0.73 eV) only through one of the five. Two barriers calculated as 1.1 eV were measured as 0.16 and 0.30 eV, and one calculated as −0.54 eV as 0.15 eV. HSE06, which hadn't been chosen beforehand, did better on the same five, with 0.37 eV in a value and 0.16 eV in a change. The barrier for electrons did worse than predicting no change, with a mean error of 1.2 eV on six junctions, whose values were derived from valence offsets and gaps, or from tunnelling fits that their authors call underestimates (Kim et al., 2017 and 2019; Cho et al., 2021). Alloys and the gaps are unchecked.", "properties": {"barrier for holes": {"bar": "missed, with too few cases, an error in a change of 0.43 eV, against a bar of 0.35 and 0.73 for predicting no change, and an error in a value of 0.58 eV, against a bar of 0.17", "least_change_taken_as_resolved": "0.75 eV"}}, "failed": {"barrier for electrons": "an error in a change of 0.83 eV, against a bar of 0.13 and 0.27 for predicting no change"}}, "warnings": "An alloy is one small ordered cell, the interfaces are undoped, and the atoms don't vibrate. Whether a layer could be grown, or would relax its strain, separate or take another structure, is untested. Each bulk layer keeps a centre of inversion, so a ferroelectric is calculated unpolarised. The superlattice's free planes can polarise. In five junctions with a titanate, barring their moves in the plane changed the r²SCAN line-up by up to 0.05 eV. Relaxed in the DFT code's r²SCAN, eleven alloys' lattice constants lay from 0.1% below to 0.8% above the interpolated ones, so an alloy's strains can be out by that much. Two B cations in equal amounts are in rock-salt order, whose gap may be far from a random alloy's. The layers share an AO plane at one interface and a BO₂ plane at the other, and the barriers are the mean of the two. Those planes leave no charge even where the cations' valences differ, so any electron gas is left out.", "definitions": "The barrier for electrons is the second layer's conduction edge less the first's, and that for holes is the first's valence edge less the second's. Of the four methods, the last is the result, and the only one that the check against measurements speaks of. The substrate only sets the lattice in the plane. Strain is positive under tension, against a lattice that in an alloy is interpolated linearly between calculated ones.", "barriers_from_the_first_layer_into_the_second_eV": {"r²SCAN": {"electrons": 2.531, "holes": -0.355}, "HSE06": {"electrons": 2.964, "holes": -0.865}, "dielectric-dependent hybrid": {"electrons": 2.912, "holes": -0.673}, "that hybrid with spin–orbit coupling": {"electrons": 2.881, "holes": -0.616}}, "calculated_alignment": "staggered (type II)", "layers": [{"material": "AgSbO₃", "is_an_ordered_model_of_an_alloy": false, "strains_along_the_cell_vectors_in_the_plane_percent": [-1.52, -1.52], "principal_strains_in_the_plane_percent": [-1.52, -1.52], "strain_along_the_growth_percent": 1.23, "mean_bonds_A": {"Sb–O": 1.988}, "mean_B_O_B_angles_degrees": {"in the plane": 152.8, "across the plane": 159.5}, "electronic_permittivity_r2scan": 5.73, "share_of_exact_exchange": 0.175, "orbitals_of_the_edges_r2scan": {"valence": {"O 2p": 0.382, "Ag 4d": 0.61}, "conduction": {"O 2s": 0.19, "O 2p": 0.336, "Sb 5s": 0.23, "Ag 5s": 0.158, "Ag 4d": 0.083}}, "gap_eV": {"r²SCAN": 0.241, "HSE06": 1.13, "dielectric-dependent hybrid": 1.195, "that hybrid with spin–orbit coupling": 1.137}, "structure_before_relaxing_A": {"symbols": ["O", "O", "O", "O", "O", "O", "O", "O", "O", "O", "O", "O", "Sb", "Sb", "Sb", "Sb", "Ag", "Ag", "Ag", "Ag"], "cell": [[5.437, 0.0, 0.0], [0.0, 5.437, 0.0], [0.0, 0.0, 7.880157]], "positions": [[1.223325, 1.495175, -0.197001], [3.941825, 1.223325, 0.197001], [1.495175, 4.213675, -0.197001], [4.213675, 3.941825, 0.197001], [0.271854, 0.0, 1.970039], [2.446646, 2.7185, 1.970039], [1.495175, 1.223325, 4.137079], [4.213675, 1.495175, 3.743078], [1.223325, 3.941825, 4.137079], [3.941825, 4.213675, 3.743078], [-0.271854, 0.0, 5.910118], [2.990354, 2.7185, 5.910118], [0.0, 0.0, 0.0], [2.7185, 2.7185, 0.0], [0.0, 0.0, 3.940078], [2.7185, 2.7185, 3.940078], [2.7185, 0.0, 1.970039], [0.0, 2.7185, 1.970039], [2.7185, 0.0, 5.910118], [0.0, 2.7185, 5.910118]]}, "structure_after_relaxing_A": {"symbols": ["O", "O", "O", "O", "O", "O", "O", "O", "O", "O", "O", "O", "Sb", "Sb", "Sb", "Sb", "Ag", "Ag", "Ag", "Ag"], "cell": [[5.437, 0.0, 0.0], [0.0, 5.437, 0.0], [0.0, 0.038345, 7.90393]], "positions": [[1.083348, 1.673709, 7.650884], [3.801848, 1.083135, 0.253046], [1.635152, 4.392209, 7.650884], [4.353652, 3.801635, 0.253046], [0.356897, 0.009586, 1.975983], [2.361603, 2.728086, 1.975983], [1.635152, 1.102308, 4.205011], [4.353652, 1.654537, 3.698919], [1.083348, 3.820808, 4.205011], [3.801848, 4.373037, 3.698919], [5.080103, 0.028759, 5.927948], [3.075397, 2.747259, 5.927948], [-0.0, -0.0, -0.0], [2.7185, 2.7185, -0.0], [-0.0, 0.019172, 3.951965], [2.7185, 2.737672, 3.951965], [2.706008, 0.009586, 1.975983], [0.012492, 2.728086, 1.975983], [2.730992, 0.028759, 5.927948], [-0.012492, 2.747259, 5.927948]]}}, {"material": "Ca₀.₅Pb₀.₅Sn₀.₅Ti₀.₅O₃", "is_an_ordered_model_of_an_alloy": true, "strains_along_the_cell_vectors_in_the_plane_percent": [-2.55, -2.55], "principal_strains_in_the_plane_percent": [-2.55, -2.55], "strain_along_the_growth_percent": 3.02, "mean_bonds_A": {"Sn–O": 2.045, "Ti–O": 1.956}, "mean_B_O_B_angles_degrees": {"in the plane": 154.5, "across the plane": 162.1}, "electronic_permittivity_r2scan": 5.42, "share_of_exact_exchange": 0.185, "orbitals_of_the_edges_r2scan": {"valence": {"O 2p": 0.687, "Pb 6s": 0.3, "Pb 6p": 0.008}, "conduction": {"O 2s": 0.087, "O 2p": 0.068, "Sn 5s": 0.165, "Ti 4s": 0.008, "Ti 3d": 0.66, "Pb 6p": 0.013}}, "gap_eV": {"r²SCAN": 2.416, "HSE06": 3.229, "dielectric-dependent hybrid": 3.434, "that hybrid with spin–orbit coupling": 3.402}, "structure_before_relaxing_A": {"symbols": ["O", "O", "O", "O", "O", "O", "O", "O", "O", "O", "O", "O", "Sn", "Ti", "Ti", "Sn", "Ca", "Pb", "Ca", "Pb"], "cell": [[5.437, 0.0, 0.0], [0.0, 5.437, 0.0], [0.0, 0.0, 8.013001]], "positions": [[1.223325, 1.495175, -0.200322], [3.941825, 1.223325, 0.200322], [1.495175, 4.213675, -0.200322], [4.213675, 3.941825, 0.200322], [0.271854, 0.0, 2.00325], [2.446646, 2.7185, 2.00325], [1.223325, 1.495175, 4.206823], [3.941825, 1.223325, 3.806178], [1.495175, 4.213675, 4.206823], [4.213675, 3.941825, 3.806178], [-0.271854, 0.0, 6.009751], [2.990354, 2.7185, 6.009751], [0.0, 0.0, 0.0], [2.7185, 2.7185, 0.0], [0.0, 0.0, 4.006501], [2.7185, 2.7185, 4.006501], [2.7185, 0.0, 2.00325], [0.0, 2.7185, 2.00325], [2.7185, 0.0, 6.009751], [0.0, 2.7185, 6.009751]]}, "structure_after_relaxing_A": {"symbols": ["O", "O", "O", "O", "O", "O", "O", "O", "O", "O", "O", "O", "Sn", "Ti", "Ti", "Sn", "Ca", "Pb", "Ca", "Pb"], "cell": [[5.437, 0.0, 0.0], [0.0, 5.437, 0.0], [0.01535, -0.01654, 8.128065]], "positions": [[1.157788, 1.633785, 8.123811], [3.747052, 1.091683, 0.289733], [1.705298, 4.328777, 7.838332], [4.294562, 3.786675, 0.004254], [0.269773, -0.181243, 2.070868], [2.539863, 2.975706, 1.993201], [1.07565, 1.567985, 4.068532], [3.817853, 1.020436, 3.774102], [1.634497, 4.400023, 4.353964], [4.3767, 3.852474, 4.059533], [5.182577, 0.164702, 6.057198], [2.912487, 2.444754, 6.134865], [0.0, 0.0, 0.0], [2.7185, 2.7185, 0.0], [0.007675, -0.00827, 4.064033], [2.726175, 2.71023, 4.064033], [2.64884, -0.081509, 2.031773], [-0.022515, 2.685694, 2.032071], [2.80351, 0.064968, 6.096293], [0.037865, 2.734765, 6.095994]]}}], "superlattice": {"thicknesses_A": {"AgSbO₃": 21.7, "Ca₀.₅Pb₀.₅Sn₀.₅Ti₀.₅O₃": 26.4}, "atoms_held": [1, 3, 6, 8, 11, 14, 17, 20, 23, 26, 29, 31, 34, 36, 39, 42, 45, 48, 51, 53, 56, 59, 63, 66, 70, 73, 76, 79, 82, 85, 89, 92, 95, 98, 102, 105, 108, 111, 115, 118], "structure_before_relaxing_A": {"symbols": ["O", "O", "O", "O", "O", "O", "O", "O", "O", "O", "O", "O", "O", "O", "O", "O", "O", "O", "O", "O", "O", "O", "O", "O", "O", "O", "O", "O", "O", "O", "O", "O", "O", "Sb", "Sb", "Sb", "Sb", "Sb", "Sb", "Sb", "Sb", "Sb", "Sb", "Sb", "Ag", "Ag", "Ag", "Ag", "Ag", "Ag", "Ag", "Ag", "Ag", "Ag", "Ag", "O", "O", "O", "O", "O", "O", "O", "O", "O", "O", "O", "O", "O", "O", "O", "O", "O", "O", "O", "O", "O", "O", "O", "O", "O", "O", "O", "O", "O", "O", "O", "O", "O", "O", "O", "O", "O", "O", "O", "Sn", "Sn", "Sn", "Ti", "Ti", "Ti", "Ti", "Ti", "Ti", "Ti", "Sn", "Sn", "Sn", "Ca", "Ca", "Ca", "Pb", "Pb", "Pb", "Ca", "Ca", "Ca", "Ca", "Pb", "Pb", "Pb"], "cell": [[5.437, 0.0, 0.0], [0.0, 5.437, 0.0], [0.049888, 0.051694, 48.152019]], "positions": [[1.133235, 1.687058, 47.898973], [1.083348, 1.673709, 7.650884], [1.083348, 1.712054, 15.554814], [3.801848, 1.12148, 8.156976], [3.801848, 1.159825, 16.060906], [1.685039, 4.405558, 47.898973], [1.635152, 4.392209, 7.650884], [1.635152, 4.430554, 15.554814], [4.353652, 3.83998, 8.156976], [4.353652, 3.878325, 16.060906], [0.356897, 0.009586, 1.975983], [0.356897, 0.047931, 9.879913], [0.356897, 0.086276, 17.783843], [2.361603, 2.728086, 1.975983], [2.361603, 2.766431, 9.879913], [2.361603, 2.804776, 17.783843], [1.635152, 1.102308, 4.205011], [1.635152, 1.140653, 12.108941], [1.635152, 1.178998, 20.012871], [4.353652, 1.654537, 3.698919], [4.353652, 1.692882, 11.602849], [4.353652, 1.731227, 19.506779], [1.083348, 3.820808, 4.205011], [1.083348, 3.859153, 12.108941], [1.083348, 3.897498, 20.012871], [3.801848, 4.373037, 3.698919], [3.801848, 4.411382, 11.602849], [3.801848, 4.449727, 19.506779], [5.080103, 0.028759, 5.927948], [5.080103, 0.067104, 13.831878], [3.075397, 2.747259, 5.927948], [3.075397, 2.785604, 13.831878], [3.075397, 2.823949, 21.735808], [0.0, 0.0, -0.0], [5.437, 0.038345, 7.90393], [5.437, 0.07669, 15.80786], [2.7185, 2.756845, 7.90393], [2.7185, 2.79519, 15.80786], [5.437, 0.019172, 3.951965], [5.437, 0.057517, 11.855895], [5.437, 0.095862, 19.759825], [2.7185, 2.737672, 3.951965], [2.7185, 2.776017, 11.855895], [2.7185, 2.814362, 19.759825], [2.706008, 0.009586, 1.975983], [2.706008, 0.047931, 9.879913], [2.706008, 0.086276, 17.783843], [0.012492, 2.728086, 1.975983], [0.012492, 2.766431, 9.879913], [5.449492, 2.804776, 17.783843], [2.730992, 0.028759, 5.927948], [2.730992, 0.067104, 13.831878], [5.424508, 2.747259, 5.927948], [5.424508, 2.785604, 13.831878], [5.424508, 2.823949, 21.735808], [1.146276, 1.751639, 23.76357], [1.161626, 1.735099, 31.891634], [1.176976, 1.718559, 40.0197], [3.750889, 1.192997, 24.057556], [3.766239, 1.176457, 32.185621], [3.78159, 1.159917, 40.313686], [3.747052, 1.091683, 0.289733], [1.693785, 4.446631, 23.47809], [1.709136, 4.430091, 31.606155], [1.724486, 4.413551, 39.73422], [4.298399, 3.887989, 23.772077], [4.313749, 3.871449, 31.900142], [4.329099, 3.854909, 40.028208], [4.294562, 3.786675, 0.004254], [0.273611, 5.357071, 25.838691], [0.288961, 5.340531, 33.966756], [0.304311, 5.323991, 42.094821], [2.543701, 3.07702, 25.761024], [2.55905, 3.06048, 33.889089], [2.574401, 3.04394, 42.017154], [1.079488, 1.669299, 27.836356], [1.094838, 1.652759, 35.96442], [1.110188, 1.636219, 44.092485], [3.82169, 1.12175, 27.541925], [3.83704, 1.10521, 35.66999], [3.85239, 1.08867, 43.798056], [1.638334, 4.501337, 28.121787], [1.653684, 4.484797, 36.249852], [1.669035, 4.468257, 44.377917], [4.380538, 3.953788, 27.827356], [4.395888, 3.937248, 35.955422], [4.411238, 3.920708, 44.083486], [5.171065, 0.282556, 21.696956], [5.186415, 0.266016, 29.825021], [5.201764, 0.249476, 37.953086], [5.217114, 0.232936, 46.081152], [2.916325, 2.546068, 29.902688], [2.931674, 2.529528, 38.030754], [2.947025, 2.512988, 46.158818], [5.440838, 0.101314, 23.767824], [5.456188, 0.084774, 31.895888], [5.471538, 0.068234, 40.023953], [2.722338, 2.819814, 23.767824], [2.737688, 2.803274, 31.895888], [2.753038, 2.786734, 40.023953], [2.7185, 2.7185, -0.0], [5.448513, 0.093044, 27.831856], [5.463862, 0.076504, 35.959922], [5.479213, 0.059964, 44.087986], [2.730012, 2.811544, 27.831856], [2.745362, 2.795004, 35.959922], [2.760712, 2.778464, 44.087986], [2.652678, 5.456805, 25.799596], [2.668027, 5.440265, 33.927662], [2.683377, 5.423725, 42.055726], [5.418322, 2.787008, 25.799894], [5.433673, 2.770468, 33.92796], [5.449023, 2.753928, 42.056024], [2.791998, 0.182822, 21.736051], [2.807348, 0.166282, 29.864116], [2.822698, 0.149742, 37.992182], [2.838048, 0.133202, 46.120246], [0.041703, 2.836079, 29.863818], [0.057053, 2.819539, 37.991882], [0.072403, 2.802999, 46.119947]]}, "structure_after_relaxing_A": {"symbols": ["O", "O", "O", "O", "O", "O", "O", "O", "O", "O", "O", "O", "O", "O", "O", "O", "O", "O", "O", "O", "O", "O", "O", "O", "O", "O", "O", "O", "O", "O", "O", "O", "O", "Sb", "Sb", "Sb", "Sb", "Sb", "Sb", "Sb", "Sb", "Sb", "Sb", "Sb", "Ag", "Ag", "Ag", "Ag", "Ag", "Ag", "Ag", "Ag", "Ag", "Ag", "Ag", "O", "O", "O", "O", "O", "O", "O", "O", "O", "O", "O", "O", "O", "O", "O", "O", "O", "O", "O", "O", "O", "O", "O", "O", "O", "O", "O", "O", "O", "O", "O", "O", "O", "O", "O", "O", "O", "O", "O", "Sn", "Sn", "Sn", "Ti", "Ti", "Ti", "Ti", "Ti", "Ti", "Ti", "Sn", "Sn", "Sn", "Ca", "Ca", "Ca", "Pb", "Pb", "Pb", "Ca", "Ca", "Ca", "Ca", "Pb", "Pb", "Pb"], "cell": [[5.437, 0.0, 0.0], [0.0, 5.437, 0.0], [0.049888, 0.051694, 48.152019]], "positions": [[1.26893, 1.544483, 47.903758], [1.083348, 1.673709, 7.650884], [1.076592, 1.720604, 15.593449], [3.801848, 1.12148, 8.156976], [3.800668, 1.163863, 16.089784], [1.614916, 4.308828, 47.802413], [1.635152, 4.392209, 7.650884], [1.634322, 4.43475, 15.543338], [4.353652, 3.83998, 8.156976], [4.357019, 3.876923, 16.039609], [0.356111, -0.054809, 1.976256], [0.356897, 0.047931, 9.879913], [0.350179, 0.007439, 17.792362], [2.407384, 2.752431, 1.971048], [2.361603, 2.766431, 9.879913], [2.369863, 2.889042, 17.800386], [1.639391, 1.098561, 4.174414], [1.635152, 1.140653, 12.108941], [1.670606, 1.158781, 19.99369], [4.361523, 1.662669, 3.66013], [4.353652, 1.692882, 11.602849], [4.363374, 1.747825, 19.433431], [1.075325, 3.819414, 4.207965], [1.083348, 3.859153, 12.108941], [1.129865, 3.952956, 20.146986], [3.790358, 4.387819, 3.697426], [3.801848, 4.411382, 11.602849], [3.749995, 4.516451, 19.678162], [5.07958, 0.042315, 5.92627], [5.080103, 0.067104, 13.831878], [3.074732, 2.736535, 5.922658], [3.075397, 2.785604, 13.831878], [3.027588, 2.705401, 21.717505], [0.003268, -0.010546, 0.011756], [5.437, 0.038345, 7.90393], [5.435154, 0.077183, 15.808591], [2.7185, 2.756845, 7.90393], [2.719389, 2.801651, 15.812435], [5.435071, 0.020143, 3.947758], [5.437, 0.057517, 11.855895], [5.442914, 0.112493, 19.759238], [2.715435, 2.74265, 3.94115], [2.7185, 2.776017, 11.855895], [2.729353, 2.819919, 19.778078], [2.733023, 0.017392, 1.897801], [2.706008, 0.047931, 9.879913], [2.718106, 0.083827, 17.806164], [0.017392, 2.729791, 1.896761], [0.012492, 2.766431, 9.879913], [5.46674, 2.831267, 17.78878], [2.725575, 0.028226, 5.915767], [2.730992, 0.067104, 13.831878], [5.422304, 2.740841, 5.918913], [5.424508, 2.785604, 13.831878], [5.433044, 2.832569, 21.86791], [1.187121, 1.731973, 23.601731], [1.161626, 1.735099, 31.891634], [1.177803, 1.717255, 39.99079], [3.758944, 1.187144, 24.011767], [3.766239, 1.176457, 32.185621], [3.789143, 1.156175, 40.324351], [3.849903, 1.117597, 0.143324], [1.703153, 4.449337, 23.557055], [1.709136, 4.430091, 31.606155], [1.731886, 4.41095, 39.749238], [4.270846, 3.931489, 23.879256], [4.313749, 3.871449, 31.900142], [4.32915, 3.856583, 40.07819], [4.286937, 3.831676, 0.122119], [0.323316, 5.420662, 25.832866], [0.288961, 5.340531, 33.966756], [0.336867, 5.387247, 42.109226], [2.513611, 2.987799, 25.742757], [2.55905, 3.06048, 33.889089], [2.540499, 2.997939, 42.033917], [1.080164, 1.663307, 27.885755], [1.094838, 1.652759, 35.96442], [1.107799, 1.629429, 44.200204], [3.826823, 1.097338, 27.539588], [3.83704, 1.10521, 35.66999], [3.855725, 1.098516, 43.846042], [1.651681, 4.481704, 28.100808], [1.653684, 4.484797, 36.249852], [1.662237, 4.4827, 44.371135], [4.393705, 3.932606, 27.745875], [4.395888, 3.937248, 35.955422], [4.405674, 3.933558, 43.986338], [5.101365, 0.236523, 21.68892], [5.180188, 0.22767, 29.819806], [5.201764, 0.249476, 37.953086], [5.154585, 0.085502, 46.15589], [2.932521, 2.554516, 29.898217], [2.931674, 2.529528, 38.030754], [2.996833, 2.62259, 46.170721], [5.456868, 0.100364, 23.756429], [5.456188, 0.084774, 31.895888], [5.480056, 0.063058, 40.024178], [2.730579, 2.819544, 23.752962], [2.737688, 2.803274, 31.895888], [2.751931, 2.773326, 40.034887], [2.707552, 2.724252, 0.089686], [5.469317, 0.087802, 27.813602], [5.463862, 0.076504, 35.959922], [5.480352, 0.051139, 44.069633], [2.741989, 2.787443, 27.820955], [2.745362, 2.795004, 35.959922], [2.754633, 2.790069, 44.12068], [2.714236, 5.391644, 25.768484], [2.668027, 5.440265, 33.927662], [2.724035, 5.389797, 42.083404], [5.448123, 2.76338, 25.767066], [5.433673, 2.770468, 33.92796], [5.461009, 2.71901, 42.066927], [2.763538, 0.165482, 21.890893], [2.803061, 0.164827, 29.851896], [2.822698, 0.149742, 37.992182], [2.765162, 0.220164, 46.15658], [0.039775, 2.844427, 29.851803], [0.057053, 2.819539, 37.991882], [0.028401, 2.843603, 46.139911]]}}, "run_times": ["r²SCAN relaxation of a strained layer in the DFT code, 4 runs (20 atoms): 27 to 69 s each on 16 vCPUs (AMD EPYC).", "r²SCAN bands and permittivity of a strained layer in the DFT code, 2 runs (20 atoms): 83 to 101 s each on 16 vCPUs (AMD EPYC).", "r²SCAN, HSE06, dielectric-dependent hybrid and spin–orbit levels of a strained layer in the DFT code, 2 runs (20 atoms): 124 to 158 s each on 16 vCPUs (AMD EPYC).", "r²SCAN relaxation of the superlattice (120 atoms): 196 s on 16 vCPUs (AMD EPYC)."]}